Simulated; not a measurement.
{"material": "amorphous Hf₆₆Sr₃₄ oxynitride with 14% N", "family": "amorphous high-κ oxides", "design": {"base": "Hf", "second": "Sr", "second_percent": 34, "third": null, "third_percent": 0, "fourth": null, "fourth_percent": 0, "nitrogen": 14}, "nominal_atomic_percent": {"Hf": 25.87, "N": 8.51, "O": 52.29, "Sr": 13.33}, "method": "One cell of this glass, which learned potentials quenched from the melt and DFT then relaxed. One cell's values scatter about the glass's. Springs kept the hot anions from pairing. So fast a quench leaves more disorder than a real glass has, and the composition may really crystallise or unmix. VASP then calculated the cells in r²SCAN+rVV10 at one k-point, without spin. A cell counts as relaxed if no force is over 0.15 eV/Å. A learned potential proposes how the ions follow a strain or a field, and directions in which it slides are pinned. That can leave one cell's modulus a fifth too high. The moduli are Voigt's averages, an upper bound. Neighbours are counted within 1.32 times the cation's usual distance to its three nearest anions, and their means are over the cations. The mean bond length averages each kind of bond's median. The formation energy is from the elements' crystals and molecules, whose runs had their own cutoff and k-meshes, with no correction. The electrons' responses are plain r²SCAN's. The spectrum is of independent electrons on a finer mesh, with the empty bands raised by HSE06's shift. Tauc's line is fitted where α is 30,000 to 200,000 per cm, and no gap is given where it ends well below the cells' lowest transitions. The index is at 633 nm, from ε∞ in a finite field, with that spectrum's dispersion.", "check_against_measurements": {"summary": "Against measurements on dense films and bulk glasses of oxides and oxynitrides, this method's mean error, and its root-mean-square error in a change, were: density 1% low and 5% (45 cases); Young's modulus 18% low and 21% (29 cases); index 1% high and 3% (34 cases); dielectric constant κ 3% low and 37% (76 cases); Tauc gap 13% low and 23% (31 cases, and 1 with no value). Over amorphous materials of all sorts, they were 1% high and 2% for 50 bond lengths, and 1% high and 13% for 53 coordination numbers. No formation energy or thermal conductivity was compared.", "properties": {"density": {"bar": "met", "least_change_taken_as_resolved": "12%"}, "Young's modulus": {"bar": "missed, with an error in a change of 21% (23% among films), against a bar of 11% and 64% for predicting no change", "least_change_taken_as_resolved": "26%"}, "refractive index": {"bar": "missed, with an error in a change of 4.1% among films, against a bar of 3.5% and 19% for predicting no change", "least_change_taken_as_resolved": "7%"}, "dielectric constant κ": {"bar": "missed, with an error in a change of 37% (45% among films), against a bar of 15% and 90% for predicting no change", "least_change_taken_as_resolved": "57%"}, "Tauc gap": {"bar": "missed, with an error in a change of 23%, against a bar of 9% and 39% for predicting no change", "least_change_taken_as_resolved": "26%"}, "mean bond length": {"bar": "missed, with an error in a change of 2.7% among films, against a bar of 2% and 22% for predicting no change", "least_change_taken_as_resolved": "4%"}, "mean coordination number": {"bar": "missed, with an error in a change of 13% (15% among films), against a bar of 10% and 69% for predicting no change", "least_change_taken_as_resolved": "17%"}}}, "atoms_in_the_cell": {"Hf": 25, "N": 8, "O": 51, "Sr": 13}, "density_g_per_cm3": 7.802, "youngs_modulus_gpa": 118.564, "mean_coordination": 6.447, "mean_bond_length_angstrom": 2.304, "formation_energy_ev_per_atom": -3.302, "static_dielectric_constant": 16.849, "refractive_index": 2.06, "tauc_gap_ev": 4.041, "bulk_modulus_gpa": 84.837, "shear_modulus_gpa": 46.787, "electronic_dielectric_constant": 4.084, "hse06_gap_between_levels_at_gamma_ev": 4.062, "failures": [], "structure_from_the_learned_potential": {"cubic_cell_side_angstrom": 11.185, "positions_angstrom": {"Hf": [[9.209, 10.95, 9.917], [3.689, 7.041, 8.776], [7.85, 1.473, 7.602], [6.247, 8.19, 2.695], [8.271, 5.551, 2.067], [9.962, 10.021, 7.001], [4.19, 2.619, 1.495], [7.683, 2.907, 10.549], [1.325, 1.232, 3.584], [10.378, 7.851, 4.309], [3.915, 9.534, 0.058], [7.675, 10.213, 4.589], [10.414, 5.086, 10.891], [2.351, 1.757, 6.405], [1.051, 0.481, 8.963], [1.983, 3.743, 9.872], [4.873, 4.743, 3.73], [10.448, 3.154, 8.257], [9.627, 10.533, 1.946], [4.303, 10.329, 3.9], [2.069, 9.224, 6.723], [1.9, 0.323, 0.802], [5.404, 1.7, 5.533], [4.893, 7.373, 5.5], [10.601, 2.229, 1.103]], "N": [[8.847, 9.45, 8.565], [3.91, 4.588, 2.063], [8.853, 1.275, 0.884], [0.179, 0.436, 1.941], [5.945, 9.018, 4.715], [4.772, 9.299, 1.964], [1.422, 2.477, 8.169], [10.022, 0.993, 8.132]], "O": [[10.371, 3.998, 6.463], [6.118, 0.353, 4.016], [0.313, 8.9, 5.738], [4.177, 2.655, 6.814], [3.631, 3.107, 10.785], [6.032, 0.593, 7.191], [4.207, 8.333, 7.238], [6.23, 2.504, 0.913], [2.646, 10.961, 10.04], [0.192, 4.817, 9.053], [2.529, 10.846, 2.979], [9.855, 3.127, 10.382], [5.072, 2.713, 3.724], [0.678, 6.521, 4.227], [2.297, 2.164, 2.036], [3.155, 5.097, 8.788], [0.773, 0.63, 5.444], [10.075, 6.979, 10.893], [3.816, 5.544, 5.357], [4.066, 0.536, 0.811], [8.363, 3.305, 8.29], [1.866, 7.534, 7.813], [1.894, 2.948, 4.832], [10.709, 8.918, 2.732], [5.224, 6.733, 3.544], [7.254, 2.654, 5.842], [8.962, 6.514, 3.684], [11.115, 10.749, 10.48], [6.385, 6.385, 6.283], [3.175, 8.891, 4.901], [8.941, 8.843, 5.508], [8.969, 0.315, 3.604], [5.615, 6.667, 9.163], [7.472, 0.954, 9.582], [7.974, 4.859, 0.016], [7.054, 4.578, 3.25], [1.969, 9.469, 0.773], [10.92, 2.616, 3.139], [6.053, 3.347, 9.551], [8.493, 0.112, 6.182], [7.006, 6.931, 1.3], [8.619, 9.778, 0.265], [3.701, 0.631, 5.15], [1.03, 1.885, 10.799], [0.534, 9.867, 8.063], [2.567, 11.139, 7.452], [5.472, 9.916, 10.059], [7.857, 9.427, 2.726], [3.28, 7.737, 10.532], [9.968, 4.463, 1.645], [1.107, 4.668, 0.292]], "Sr": [[7.491, 2.215, 2.966], [8.267, 5.101, 5.614], [6.543, 11.122, 0.793], [9.967, 1.928, 5.204], [0.671, 8.4, 10.091], [1.311, 4.517, 2.805], [1.983, 8.346, 2.813], [4.63, 1.226, 9.275], [7.89, 7.684, 10.31], [6.336, 9.405, 7.835], [5.488, 4.562, 7.654], [5.318, 5.234, 11.139], [1.455, 5.292, 6.405]]}}, "structure_relaxed_by_dft": {"cubic_cell_side_angstrom": 11.159, "positions_angstrom": {"Hf": [[9.201, 10.954, 9.912], [3.662, 7.019, 8.767], [7.828, 1.458, 7.555], [6.22, 8.158, 2.698], [8.258, 5.589, 2.029], [9.978, 10.003, 6.98], [4.199, 2.597, 1.509], [7.671, 2.892, 10.496], [1.36, 1.185, 3.607], [10.381, 7.861, 4.301], [3.916, 9.504, 0.023], [7.667, 10.2, 4.566], [10.318, 5.044, 10.882], [2.354, 1.785, 6.409], [1.076, 0.49, 8.965], [1.959, 3.721, 9.911], [4.861, 4.766, 3.716], [10.424, 3.158, 8.25], [9.615, 10.502, 1.934], [4.285, 10.319, 3.861], [2.079, 9.221, 6.741], [1.899, 0.271, 0.833], [5.393, 1.695, 5.476], [4.808, 7.395, 5.468], [10.603, 2.232, 1.103]], "N": [[8.861, 9.427, 8.549], [3.889, 4.589, 2.049], [8.858, 1.241, 0.831], [0.187, 0.441, 1.963], [5.914, 9.011, 4.682], [4.793, 9.306, 1.939], [1.413, 2.503, 8.179], [10.011, 0.985, 8.117]], "O": [[10.334, 4.033, 6.461], [6.102, 0.361, 3.975], [0.314, 8.866, 5.771], [4.194, 2.619, 6.817], [3.629, 3.097, 10.776], [6.036, 0.541, 7.096], [4.142, 8.349, 7.231], [6.246, 2.51, 0.896], [2.679, 10.91, 10.028], [0.16, 4.851, 9.074], [2.499, 10.748, 2.925], [9.836, 3.08, 10.328], [5.085, 2.733, 3.676], [0.691, 6.517, 4.226], [2.336, 2.122, 2.084], [3.143, 5.078, 8.82], [0.763, 0.616, 5.479], [10.009, 6.948, 11.063], [3.818, 5.508, 5.4], [4.084, 0.528, 0.831], [8.34, 3.286, 8.26], [1.839, 7.518, 7.844], [1.858, 2.972, 4.867], [10.749, 8.917, 2.734], [5.016, 6.787, 3.493], [7.22, 2.671, 5.8], [8.951, 6.543, 3.636], [11.112, 10.728, 10.481], [6.351, 6.443, 6.236], [3.154, 8.894, 4.899], [8.923, 8.827, 5.499], [8.931, 0.342, 3.566], [5.608, 6.676, 9.094], [7.449, 0.95, 9.53], [7.994, 4.877, 11.09], [7.004, 4.66, 3.232], [1.97, 9.392, 0.753], [10.938, 2.582, 3.151], [6.032, 3.327, 9.498], [8.525, 0.131, 6.137], [6.923, 6.905, 1.268], [8.596, 9.744, 0.253], [3.628, 0.705, 5.027], [1.072, 1.864, 10.788], [0.569, 9.858, 8.072], [2.6, 11.148, 7.442], [5.495, 9.864, 10.018], [7.871, 9.368, 2.727], [3.314, 7.66, 10.555], [9.826, 4.331, 1.664], [1.007, 4.543, 0.377]], "Sr": [[7.515, 2.268, 2.936], [8.245, 5.156, 5.587], [6.535, 11.085, 0.805], [9.967, 1.964, 5.187], [0.621, 8.359, 10.093], [1.32, 4.483, 2.866], [2.059, 8.216, 2.775], [4.64, 1.21, 9.21], [7.855, 7.687, 10.289], [6.342, 9.292, 7.782], [5.463, 4.568, 7.603], [5.282, 5.208, 11.078], [1.435, 5.297, 6.43]]}}, "run_times": ["melt and quench on the learned potential PET-MAD-S 1.6 (with VASP's single points, to correct its pressure), 6 runs (97 to 104 atoms): 5,399 to 8,267 s each on 4 vCPUs (AMD EPYC, Intel Xeon).", "r²SCAN+rVV10 relaxation in VASP, 6 runs (97 to 104 atoms): 332 to 894 s each on 16 vCPUs (AMD EPYC, Intel Xeon).", "r²SCAN response to a field in VASP, 4 runs (97 to 104 atoms): 1,707 to 2,622 s each on 16 vCPUs (AMD EPYC).", "r²SCAN+rVV10 force constants in VASP, 4 runs (97 to 104 atoms): 696 to 1,270 s each on 16 vCPUs (AMD EPYC, Intel Xeon).", "r²SCAN+rVV10 elastic constants in VASP, 6 runs (97 to 104 atoms): 1,125 to 2,381 s each on 16 vCPUs (AMD EPYC, Intel Xeon).", "HSE06 levels in VASP, 4 runs (97 to 104 atoms): 284 to 403 s each on 16 vCPUs (AMD EPYC, Intel Xeon).", "r²SCAN optical spectrum in VASP, 4 runs (97 to 104 atoms): 907 to 1,575 s each on 16 vCPUs (AMD EPYC)."]}